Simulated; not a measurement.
{"formula": "Sr2CdUO6", "space_group": "P2_1/c", "property": "relaxed structure and formation energy", "method": {"name": "r²SCAN", "program": "dft", "known_error": "On compounds of Pa to Cm in our tests, with or without rVV10, it missed over 50 measured formation enthalpies by 0.07 to 0.08 eV per atom and 147 volumes by 2.2% on average."}, "notes": ["A learned potential took the relaxation's first steps, and DFT finished it. No distortion of lower symmetry was looked for, except any that an order of spins or orbitals brings, so the crystal may be unstable against one.", "The values with spin–orbit coupling rest on a further run, with no atom moved. All the others leave it out. With Pa to Cm we haven't tested the coupling's effect on the formation energy against measurement, and it can differ much between functionals and between programs.", "The hull is built from a list of measured and predicted phases of these elements, in the same method. Most of those were relaxed by a learned potential and then loosely by DFT, which in a few left the potential's cell as it was.", "In our tests the cohesive energies of Th to Cm missed by up to 1 eV per atom.", "A label such as O1 counts that element's sites, in the structure's order.", "Our list of phases has no other structure of this formula, so none was compared.", "Uranium has no stable isotope, so this crystal is radioactive.", "Where empty 5f levels set the gap, that in r²SCAN can be far narrower than a hybrid functional's, and we haven't tested it against measurement.", "With spin–orbit coupling a gap in r²SCAN is usually too narrow, so it needn't be nearer the real one than the gap without."], "values": {"formation_energy_eV_per_atom": -2.97, "energy_above_hull_meV_per_atom": 2, "cohesive_energy_eV_per_atom": 5.69, "band_gap_eV": 2.15, "gap_is_direct": false, "least_direct_gap_eV": 2.16, "density_g_per_cm3": 6.88, "volume_Å3_per_atom": 15.01, "magnetic_order": "none", "formation_energy_with_spin_orbit_eV_per_atom": -2.996, "band_gap_with_spin_orbit_eV": 1.87, "least_direct_gap_with_spin_orbit_eV": 1.9, "dimensions_of_bonding": 3, "is_polar": false, "nearest_neighbours_Å": {"U–O": 2.08, "Cd–O": 2.3, "Sr–O": 2.5}, "neighbours": {"Sr": "8 O at 2.50 to 3.05 Å [1 more O at 3.51 Å]", "Cd": "6 O (4 at 2.30 and 2 at 2.32 Å) [CdO₆ octahedron, angles 86 to 94°]", "U": "6 O (4 at 2.08 and 2 at 2.09 Å) [UO₆ octahedron]", "O1": "1 U at 2.08 Å, 1 Cd at 2.30 Å and 3 Sr (1 at 2.53, 1 at 2.83 and 1 at 2.93 Å)", "O2": "1 U at 2.09 Å, 1 Cd at 2.32 Å and 3 Sr (1 at 2.52, 1 at 2.77 and 1 at 3.05 Å)", "O3": "1 U at 2.08 Å, 1 Cd at 2.30 Å and 2 Sr at 2.50 and 2.59 Å"}, "shortest_distances_of_other_pairs_Å": {"Sr–Cd": 3.43, "Sr–U": 3.46}, "lowest_mixture_of_other_formulas": [{"formula": "Sr2UO5", "space_group": "P2_1/c", "share_of_atoms": 0.8, "formation_energy_eV_per_atom": -3.401, "structure_is_from": "the Materials Project"}, {"formula": "CdO", "space_group": "Fm-3m", "share_of_atoms": 0.2, "formation_energy_eV_per_atom": -1.257, "structure_is_from": "the Materials Project"}], "energy_above_that_mixture_meV_per_atom": 2}, "structure": {"cell": {"a": 5.902, "b": 6.06, "c": 10.219, "beta": 124.8}, "sites": [["Sr", "4e", 0.2344, 0.0493, 0.7476], ["Cd", "2a", 0, 0, 0], ["U", "2d", 0.5, 0, 0.5], ["O", "4e", 0.1677, 0.19, 0.4526], ["O", "4e", 0.2547, 0.7191, 0.4424], ["O", "4e", 0.3637, 0.0391, 0.2633]], "relaxed_in": "r²SCAN", "before_relaxation": {"source": "a calculated one from the Materials Project", "space_group": "P2_1/c", "cell": {"a": 5.952, "b": 6.12, "c": 10.31, "beta": 124.55}, "sites": [["Sr", "4e", 0.231, 0.0469, 0.744], ["Cd", "2a", 0, 0, 0], ["U", "2d", 0.5, 0, 0.5], ["O", "4e", 0.1705, 0.1885, 0.4562], ["O", "4e", 0.2505, 0.7225, 0.437], ["O", "4e", 0.3678, 0.0459, 0.266]]}}, "notes_on_the_results": {"notes": ["Through its 8 O, Sr shares faces with 1 Cd and 1 U, edges with 4 Sr, 2 Cd and 2 U, and corners with 6 Sr, 1 Cd and 1 U. Through its 6 O, Cd shares faces with 2 Sr, edges with 4 Sr, and corners with 2 Sr and 6 U. Through its 6 O, U shares faces with 2 Sr, edges with 4 Sr, and corners with 2 Sr and 6 Cd.", "The formation energy is relative to fcc Sr (ferromagnetic in r²SCAN, unlike the real metal; the moments lower that metal by about 8 meV per Sr atom), hcp Cd, α-U and O₂ molecules.", "The relaxed crystal is itself among the listed phases, one from the Materials Project, and the Materials Project or the COD lists a sample in its space group.", "No moments survive from a start with parallel spins.", "The band gap is indirect, from the zone-boundary point k = (0, 0.5, 0.5) to the zone-boundary point k = (0.5, 0, 0). The least direct gap lies at the zone-boundary point k = (0.5, 0, 0). Here k is in the reciprocal axes of the conventional cell."]}, "run_times": {"relaxation_and_ground_state": ["r²SCAN single point, 2 runs (20 atoms): 14 s (24 k-points) and 45 s (36 k-points, spin-polarised) on 4 vCPUs (AMD EPYC).", "r²SCAN single point (20 atoms, 140 k-points): 16 s on 16 vCPUs (AMD EPYC).", "r²SCAN relaxation (20 atoms, 36 k-points, 9 steps): 38 s on 16 vCPUs (AMD EPYC).", "r²SCAN single point with band energies, 3 runs (20 atoms, 36 k-points): from 9 s (bands at 25 k-points) to 16 s (bands at 48 k-points) on 16 vCPUs (AMD EPYC), summing to 40 s.", "r²SCAN+SOC single point with band energies, 2 runs (20 atoms, 24 k-points): 84 s (bands at 13 k-points) and 9.9 min (with a search for the band edges over many further k-points) on 16 vCPUs (AMD EPYC).", "Together these used 3.5 vCPU-hours."]}}